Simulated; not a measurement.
{"material": "amorphous Al₀.₈B₀.₂O₁.₅ on monolayer MoS₂", "family": "amorphous insulators on monolayer channels", "design": {"channel": "MoS2", "host": "Al", "guest": "B", "share": 0.2, "nitrogen": 0}, "what": "one periodic stack of amorphous Al₀.₈B₀.₂O₁.₅ and monolayer MoS₂, with two interfaces", "formula": "Al45Mo12B11H8O88S24", "method": "A stack is periodic, with one perfect trigonal prismatic sheet of 12 formula units between the two faces of a film of the insulator. The film was melted and quenched alone by the learned potential PET-MAD, with every mass set to 25 u, and four hydrogens on each face, which extra anions balance (two H₂O in an oxide). Restraints kept it within 21 Å, the anions apart, and each hydrogen on an anion near its face. That potential, with D3's dispersion, laid the sheet on the film and set the stack's height. Then r²SCAN+rVV10 relaxed its atoms for up to about eight steps at Γ, and r²SCAN at one other k-point lined up the sheet and the film's middle by the potentials at their atoms. The insulator's edges are medians over 6 cells of the glass alone, which PET-MAD quenched and r²SCAN relaxed. They are from PBE0 with 1/ε∞ of exact exchange, in one snapshot of PET-MAD's zero-point and 300 K vibrations. The sheet is cut from the 2H crystal, as r²SCAN+rVV10 relaxes that. Its edges are the free sheet's in HSE06, each moved as spin–orbit coupling moves r²SCAN's. The code is our DFT code, but for the crystal, the spin–orbit shifts and the glass's ε∞, which are VASP's.", "check_against_measurements": {"summary": "This method failed its check, against 20 barriers for holes by photoemission on MoS₂ and WS₂ of one or more layers. A change of insulator was 1.31 eV off (root mean square), where 0.5 was allowed and predicting no change gives 1.28. The values were 1.0 eV off, and the worst, one each of TiO₂ and ZnO, 2.5 eV. Three changes of channel on silica were 0.95 eV off, against 0.57. Six conduction edges by internal photoemission were from 0.4 eV too low to 1.4 eV too high. These figures are from before hydrogen was tethered to the anions in the melt. The channel's gap, which the barrier for electrons subtracts, is unchecked, as are the density, the permittivity and the bonds.", "properties": {}}, "caveats": ["The barriers rest on the dipoles of the film's faces, which the potential and the assumed amount of hydrogen set, and the standard errors leave that out. The potential feels no long-range field, and nothing keeps a film unpolarised. So a stack's barriers are for the film's middle, between faces whose own can differ by 2 eV. An insulator that is grown on a sheet may meet it quite differently, and its screening of the sheet's gap isn't included.", "A stack has a gap if r²SCAN gives it over 0.3 eV at its one k-point. The others are averaged in, and the mean is unsound if they are the majority.", "By our own rule, a cell is partly crystallised if its cations' strongest Bragg peak is over half a perfect crystal's. Glassy ones have 0.15 to 0.4 of it, and some lie between.", "The hybrid's gaps of these glasses can miss those of real films by about 2 eV either way. Silica's is 9.9 eV against a measured 8.9 (Afanas'ev and Stesmans, 2000).", "The quick quench leaves defects in some films, such as molecules of water, or silicon with under four anions."], "against_photoemission": "This very pair wasn't compared. In the check's Al₂O₃ on monolayer MoS₂, the insulator's conduction edge over the channel's valence edge is 0.31 eV above one group's measured value, and the barrier for holes is 0.61 eV below one group's measured value. In the check's Al₂O₃ on multilayer MoS₂, the barrier for holes is within 0.1 eV of the median of 2 series of measurements (whose values span 0.0 eV). This design may miss by another amount.", "this_stack": {"electron_barrier_ev": 2.377, "hole_barrier_ev": 3.217, "r2scan_gap_at_one_k_point_ev": 2.115}, "mean_of_all_stacks": {"electron_barrier_ev": 2.609, "hole_barrier_ev": 2.985, "percent_with_a_gap": 100.0}, "partly_crystallised": false, "strongest_bragg_peak_of_the_cations": 0.212, "closest_pair_across_without_hydrogen": {"atoms": "S–O", "angstrom": 2.81}, "hydrogens_on_no_anion": 0, "oxygens_with_two_or_more_hydrogens": 0, "quench_ps": 14.7, "structure_from_learned_potential": {"lattice_angstrom": [[11.0, 0.0, 0.0], [-5.5, 9.526, 0.0], [0.0, 0.0, 25.697]], "sites_fractional": [["Mo", 0.153, 0.6345, 0.0624], ["S", 0.8207, 0.3024, 0.002], ["S", 0.8199, 0.3029, 0.1222], ["Mo", 0.321, 0.9692, 0.0615], ["S", 0.9881, 0.6354, 0.0013], ["S", 0.986, 0.636, 0.1223], ["Mo", 0.1528, 0.135, 0.0606], ["S", 0.8203, 0.8023, 0.0006], ["S", 0.8201, 0.8027, 0.1215], ["Mo", 0.3194, 0.4675, 0.0622], ["S", 0.9866, 0.1366, 0.0007], ["S", 0.9869, 0.1342, 0.1217], ["Mo", 0.4877, 0.8023, 0.0616], ["S", 0.1529, 0.4668, 0.0028], ["S", 0.1534, 0.4683, 0.1232], ["Mo", 0.4873, 0.302, 0.0609], ["S", 0.1545, 0.9685, 0.0006], ["S", 0.1535, 0.9701, 0.1214], ["Mo", 0.6535, 0.6353, 0.0611], ["S", 0.32, 0.3025, 0.0005], ["S", 0.3186, 0.2998, 0.1213], ["Mo", 0.8205, 0.9694, 0.061], ["S", 0.4849, 0.6338, 0.0013], ["S", 0.4877, 0.6359, 0.1221], ["Mo", 0.6539, 0.1355, 0.0617], ["S", 0.3195, 0.8007, 0.0016], ["S", 0.3217, 0.8031, 0.1222], ["Mo", 0.8209, 0.4695, 0.0613], ["S", 0.488, 0.1351, 0.0009], ["S", 0.4875, 0.1365, 0.122], ["Mo", 0.9872, 0.8021, 0.0613], ["S", 0.6543, 0.4692, 0.0005], ["S", 0.655, 0.4698, 0.1212], ["Mo", 0.9868, 0.3013, 0.0623], ["S", 0.6535, 0.9693, 0.0009], ["S", 0.6548, 0.9694, 0.1219], ["O", 0.58, 0.9205, 0.7866], ["O", 0.197, 0.5785, 0.6503], ["O", 0.568, 0.02, 0.7115], ["Al", 0.7797, 0.3789, 0.7411], ["O", 0.1066, 0.2093, 0.7511], ["O", 0.3477, 0.3313, 0.6847], ["O", 0.2861, 0.1338, 0.627], ["O", 0.7717, 0.6759, 0.4624], ["O", 0.3582, 0.816, 0.74], ["O", 0.8253, 0.063, 0.7007], ["Al", 0.6269, 0.5417, 0.7653], ["O", 0.6906, 0.1052, 0.6165], ["Al", 0.0566, 0.7638, 0.275], ["Al", 0.3177, 0.0751, 0.562], ["O", 0.4915, 0.4497, 0.2178], ["Al", 0.4506, 0.091, 0.3965], ["Al", 0.2955, 0.3575, 0.7483], ["O", 0.5329, 0.1869, 0.5506], ["Al", 0.542, 0.8835, 0.8535], ["O", 0.2765, 0.9288, 0.5176], ["O", 0.8285, 0.5263, 0.3802], ["O", 0.8241, 0.5789, 0.6421], ["O", 0.9832, 0.5792, 0.2872], ["Al", 0.7856, 0.1971, 0.8416], ["O", 0.525, 0.1563, 0.3353], ["O", 0.7887, 0.6708, 0.7383], ["O", 0.3948, 0.1596, 0.8807], ["O", 0.8548, 0.1004, 0.8112], ["O", 0.082, 0.4213, 0.4346], ["O", 0.7711, 0.8137, 0.6525], ["Al", 0.88, 0.5862, 0.4413], ["Al", 0.2534, 0.3403, 0.5235], ["Al", 0.8509, 0.8618, 0.4403], ["B", 0.6621, 0.6164, 0.4984], ["O", 0.8758, 0.4553, 0.4817], ["O", 0.0561, 0.7391, 0.4433], ["Al", 0.2487, 0.6932, 0.8622], ["O", 0.5802, 0.038, 0.4202], ["O", 0.1494, 0.6384, 0.8035], ["O", 0.8433, 0.9845, 0.5626], ["Al", 0.4967, 0.5922, 0.8413], ["O", 0.7385, 0.6194, 0.2915], ["O", 0.4051, 0.7045, 0.4339], ["O", 0.9585, 0.671, 0.8236], ["Al", 0.471, 0.8583, 0.3963], ["O", 0.752, 0.9362, 0.4659], ["B", 0.9845, 0.3316, 0.3965], ["Al", 0.4245, 0.6776, 0.5007], ["Al", 0.7355, 0.0863, 0.4525], ["B", 0.1484, 0.4733, 0.6852], ["Al", 0.5312, 0.0678, 0.6517], ["Al", 0.294, 0.6522, 0.7651], ["O", 0.2985, 0.4089, 0.3819], ["O", 0.2839, 0.431, 0.5864], ["O", 0.0403, 0.4459, 0.5492], ["Al", 0.103, 0.0068, 0.6339], ["O", 0.147, 0.5935, 0.9115], ["O", 0.0082, 0.0968, 0.6388], ["O", 0.3798, 0.6653, 0.8271], ["O", 0.3802, 0.1906, 0.4162], ["O", 0.3755, 0.8711, 0.871], ["Al", 0.1961, 0.5331, 0.5856], ["O", 0.9408, 0.8411, 0.2771], ["O", 0.1691, 0.815, 0.2239], ["Al", 0.4477, 0.0528, 0.856], ["O", 0.4569, 0.5165, 0.7698], ["O", 0.6213, 0.4892, 0.5168], ["O", 0.1404, 0.1872, 0.8573], ["Al", 0.6759, 0.8796, 0.5346], ["Al", 0.9694, 0.3283, 0.4912], ["O", 0.887, 0.216, 0.4233], ["Al", 0.5512, 0.4863, 0.2804], ["Al", 0.8119, 0.5089, 0.3153], ["O", 0.4453, 0.0503, 0.7851], ["Al", 0.4126, 0.4582, 0.6331], ["O", 0.7461, 0.2287, 0.7766], ["O", 0.4062, 0.4355, 0.8737], ["O", 0.8967, 0.336, 0.8801], ["O", 0.6634, 0.3688, 0.2866], ["B", 0.5803, 0.7591, 0.3101], ["Al", 0.3353, 0.2639, 0.8551], ["O", 0.6228, 0.3795, 0.7613], ["O", 0.9949, 0.6986, 0.5462], ["Al", 0.8012, 0.9986, 0.6311], ["Al", 0.7264, 0.0638, 0.7531], ["Al", 0.0374, 0.9511, 0.3401], ["Al", 0.2677, 0.522, 0.4171], ["Al", 0.0064, 0.0496, 0.5309], ["Al", 0.3785, 0.8681, 0.552], ["O", 0.1132, 0.9919, 0.5645], ["O", 0.5824, 0.7656, 0.8847], ["O", 0.9999, 0.9359, 0.4806], ["O", 0.459, 0.335, 0.3223], ["Al", 0.099, 0.519, 0.3167], ["Al", 0.0879, 0.8421, 0.506], ["Al", 0.4679, 0.207, 0.7552], ["O", 0.4664, 0.1838, 0.6855], ["O", 0.1928, 0.6286, 0.3692], ["O", 0.3192, 0.4924, 0.4859], ["B", 0.4747, 0.9391, 0.7535], ["O", 0.3388, 0.2421, 0.53], ["O", 0.6137, 0.8416, 0.6059], ["O", 0.5365, 0.8271, 0.3399], ["Al", 0.3095, 0.2592, 0.3705], ["O", 0.1618, 0.1212, 0.3415], ["Al", 0.167, 0.7686, 0.3888], ["B", 0.0099, 0.6069, 0.7943], ["O", 0.7138, 0.8216, 0.2889], ["Al", 0.9291, 0.5234, 0.5445], ["O", 0.787, 0.3967, 0.585], ["B", 0.7878, 0.4443, 0.6375], ["O", 0.5228, 0.8824, 0.5162], ["O", 0.7551, 0.3479, 0.675], ["O", 0.3448, 0.2448, 0.785], ["O", 0.3072, 0.6839, 0.5499], ["O", 0.4921, 0.6136, 0.2978], ["Al", 0.0057, 0.1863, 0.6948], ["O", 0.6782, 0.6388, 0.8253], ["O", 0.2335, 0.4923, 0.7303], ["O", 0.0352, 0.3485, 0.6764], ["O", 0.9433, 0.5146, 0.7555], ["O", 0.2304, 0.5301, 0.2757], ["O", 0.1105, 0.8348, 0.3377], ["O", 0.9846, 0.3588, 0.3462], ["Al", 0.8683, 0.7316, 0.6765], ["Al", 0.0119, 0.0942, 0.8054], ["O", 0.0378, 0.8657, 0.6734], ["O", 0.6207, 0.0723, 0.8701], ["O", 0.3936, 0.9684, 0.6072], ["Al", 0.8594, 0.7451, 0.803], ["O", 0.4958, 0.3597, 0.6165], ["O", 0.9557, 0.9214, 0.8036], ["O", 0.7881, 0.1886, 0.5118], ["O", 0.0707, 0.2282, 0.5128], ["O", 0.5333, 0.6224, 0.6516], ["B", 0.3983, 0.2434, 0.6546], ["B", 0.6325, 0.7503, 0.6365], ["O", 0.8872, 0.876, 0.3766], ["B", 0.7979, 0.7642, 0.2867], ["Al", 0.7023, 0.2127, 0.5646], ["O", 0.5988, 0.6931, 0.5159], ["Al", 0.5178, 0.3366, 0.5485], ["B", 0.5473, 0.2763, 0.3158], ["O", 0.3386, 0.9047, 0.3948], ["H", 0.4883, 0.3688, 0.2025], ["H", 0.2122, 0.4676, 0.2469], ["H", 0.3864, 0.5792, 0.2945], ["H", 0.2427, 0.9106, 0.2207], ["H", 0.8627, 0.3379, 0.9145], ["H", 0.6647, 0.7889, 0.9051], ["H", 0.0646, 0.5073, 0.9006], ["H", 0.1072, 0.2114, 0.8882]]}, "structure_after_r2scan": {"lattice_angstrom": [[11.0, 0.0, 0.0], [-5.5, 9.526, 0.0], [0.0, 0.0, 25.697]], "sites_fractional": [["Mo", 0.1429, 0.6076, 0.0616], ["S", 0.8097, 0.2745, 0.0013], ["S", 0.809, 0.275, 0.1223], ["Mo", 0.3095, 0.9412, 0.0609], ["S", 0.9771, 0.608, 0.0005], ["S", 0.9761, 0.6088, 0.1222], ["Mo", 0.1427, 0.1078, 0.0602], ["S", 0.8092, 0.7747, 0.9998], ["S", 0.8091, 0.7742, 0.1216], ["Mo", 0.3099, 0.4412, 0.0615], ["S", 0.9758, 0.109, 0.0], ["S", 0.9765, 0.1066, 0.1219], ["Mo", 0.4763, 0.7746, 0.0607], ["S", 0.1422, 0.4394, 0.0017], ["S", 0.1436, 0.4413, 0.1228], ["Mo", 0.4765, 0.2744, 0.0603], ["S", 0.1431, 0.9409, 0.9996], ["S", 0.1425, 0.9422, 0.121], ["Mo", 0.6423, 0.6078, 0.0607], ["S", 0.3097, 0.2753, 0.9997], ["S", 0.309, 0.273, 0.1211], ["Mo", 0.8095, 0.9414, 0.0609], ["S", 0.4748, 0.607, 0.0001], ["S", 0.4769, 0.6092, 0.1217], ["Mo", 0.6424, 0.1076, 0.0614], ["S", 0.3087, 0.7737, 0.0007], ["S", 0.3107, 0.775, 0.1218], ["Mo", 0.81, 0.4422, 0.0611], ["S", 0.4767, 0.1071, 0.0002], ["S", 0.4756, 0.1081, 0.1218], ["Mo", 0.9762, 0.7746, 0.0608], ["S", 0.6435, 0.4415, 0.9997], ["S", 0.6435, 0.4416, 0.121], ["Mo", 0.9763, 0.2741, 0.0621], ["S", 0.6429, 0.942, 0.0002], ["S", 0.6428, 0.9407, 0.1218], ["O", 0.5824, 0.924, 0.7867], ["O", 0.1956, 0.5843, 0.6511], ["O", 0.5703, 0.0251, 0.7117], ["Al", 0.7832, 0.3831, 0.7416], ["O", 0.1086, 0.2135, 0.7516], ["O", 0.3482, 0.3354, 0.6848], ["O", 0.2884, 0.1389, 0.6272], ["O", 0.7746, 0.6844, 0.4625], ["O", 0.3598, 0.8214, 0.7403], ["O", 0.8274, 0.0674, 0.7007], ["Al", 0.6299, 0.5458, 0.7656], ["O", 0.6923, 0.1113, 0.6169], ["Al", 0.061, 0.7732, 0.2753], ["Al", 0.3205, 0.0831, 0.5619], ["O", 0.4906, 0.4575, 0.2181], ["Al", 0.4527, 0.0995, 0.3965], ["Al", 0.2978, 0.3617, 0.7489], ["O", 0.5351, 0.1939, 0.5508], ["Al", 0.5434, 0.8853, 0.8536], ["O", 0.2788, 0.9363, 0.5177], ["O", 0.829, 0.5349, 0.3803], ["O", 0.8245, 0.5853, 0.6416], ["O", 0.9859, 0.5884, 0.2875], ["Al", 0.7883, 0.2001, 0.842], ["O", 0.5269, 0.1642, 0.3352], ["O", 0.7917, 0.6753, 0.7387], ["O", 0.3978, 0.1638, 0.8806], ["O", 0.8574, 0.1033, 0.8114], ["O", 0.0855, 0.4302, 0.435], ["O", 0.7728, 0.8191, 0.6532], ["Al", 0.8826, 0.5947, 0.4412], ["Al", 0.2562, 0.3486, 0.5237], ["Al", 0.8531, 0.8699, 0.44], ["B", 0.665, 0.6244, 0.4984], ["O", 0.8786, 0.4638, 0.4816], ["O", 0.0587, 0.7477, 0.4432], ["Al", 0.2522, 0.6949, 0.863], ["O", 0.5828, 0.0473, 0.4205], ["O", 0.1527, 0.6424, 0.8042], ["O", 0.8459, 0.9918, 0.5626], ["Al", 0.5, 0.5964, 0.8417], ["O", 0.7414, 0.6286, 0.2912], ["O", 0.4076, 0.7131, 0.4342], ["O", 0.9597, 0.6726, 0.824], ["Al", 0.4743, 0.8673, 0.3965], ["O", 0.7542, 0.9445, 0.4657], ["B", 0.9881, 0.3409, 0.3967], ["Al", 0.4268, 0.6854, 0.5009], ["Al", 0.7384, 0.0952, 0.4525], ["B", 0.1489, 0.478, 0.6858], ["Al", 0.5325, 0.0726, 0.6522], ["Al", 0.2968, 0.6576, 0.7651], ["O", 0.3024, 0.4191, 0.3819], ["O", 0.2856, 0.4379, 0.587], ["O", 0.0427, 0.4544, 0.5494], ["Al", 0.1055, 0.012, 0.6338], ["O", 0.1534, 0.5878, 0.9112], ["O", 0.011, 0.1021, 0.639], ["O", 0.3845, 0.6708, 0.827], ["O", 0.3821, 0.1991, 0.4161], ["O", 0.3773, 0.8736, 0.8717], ["Al", 0.198, 0.5405, 0.5864], ["O", 0.9442, 0.8499, 0.2767], ["O", 0.1771, 0.8201, 0.2259], ["Al", 0.4504, 0.0557, 0.8572], ["O", 0.4599, 0.5205, 0.7699], ["O", 0.6241, 0.4971, 0.517], ["O", 0.1429, 0.1924, 0.8576], ["Al", 0.6785, 0.8876, 0.5347], ["Al", 0.9717, 0.3368, 0.4913], ["O", 0.8905, 0.2247, 0.4236], ["Al", 0.5545, 0.4942, 0.2801], ["Al", 0.8149, 0.5185, 0.3153], ["O", 0.4488, 0.0548, 0.7858], ["Al", 0.4138, 0.4631, 0.6337], ["O", 0.7498, 0.2329, 0.7769], ["O", 0.4071, 0.4391, 0.8734], ["O", 0.8995, 0.3404, 0.88], ["O", 0.6655, 0.3784, 0.2871], ["B", 0.5844, 0.7683, 0.31], ["Al", 0.3372, 0.2674, 0.8557], ["O", 0.6259, 0.3834, 0.7619], ["O", 0.9952, 0.7063, 0.5456], ["Al", 0.8031, 0.0042, 0.6313], ["Al", 0.7287, 0.0675, 0.7533], ["Al", 0.0391, 0.9601, 0.3398], ["Al", 0.2709, 0.5311, 0.4173], ["Al", 0.009, 0.0577, 0.5309], ["Al", 0.3804, 0.8753, 0.5522], ["O", 0.1155, 0.9992, 0.5642], ["O", 0.5861, 0.7688, 0.8846], ["O", 0.0021, 0.9444, 0.4803], ["O", 0.4609, 0.3435, 0.3224], ["Al", 0.1022, 0.528, 0.3164], ["Al", 0.0899, 0.8504, 0.506], ["Al", 0.4703, 0.2112, 0.756], ["O", 0.4686, 0.1894, 0.686], ["O", 0.1947, 0.6372, 0.3693], ["O", 0.322, 0.5005, 0.4862], ["B", 0.4768, 0.9444, 0.7539], ["O", 0.3421, 0.2508, 0.5306], ["O", 0.6167, 0.8486, 0.6063], ["O", 0.5407, 0.8355, 0.3405], ["Al", 0.3115, 0.2684, 0.3704], ["O", 0.1634, 0.1303, 0.3416], ["Al", 0.1697, 0.7776, 0.3886], ["B", 0.013, 0.61, 0.7947], ["O", 0.7179, 0.8316, 0.2886], ["Al", 0.931, 0.5313, 0.5445], ["O", 0.7887, 0.4031, 0.5849], ["B", 0.7896, 0.4509, 0.6375], ["O", 0.525, 0.8896, 0.5166], ["O", 0.7583, 0.3553, 0.6752], ["O", 0.3469, 0.2487, 0.7852], ["O", 0.3097, 0.6911, 0.5505], ["O", 0.4966, 0.6235, 0.2971], ["Al", 0.008, 0.1906, 0.6951], ["O", 0.6811, 0.6419, 0.8256], ["O", 0.2355, 0.497, 0.7305], ["O", 0.0369, 0.3523, 0.6767], ["O", 0.9475, 0.5183, 0.7556], ["O", 0.2342, 0.5399, 0.2758], ["O", 0.113, 0.8447, 0.3381], ["O", 0.9876, 0.3685, 0.3464], ["Al", 0.8706, 0.7371, 0.6768], ["Al", 0.0147, 0.0978, 0.8059], ["O", 0.0406, 0.8698, 0.6727], ["O", 0.6234, 0.0746, 0.8702], ["O", 0.3958, 0.9747, 0.6074], ["Al", 0.8623, 0.7486, 0.8036], ["O", 0.498, 0.3654, 0.617], ["O", 0.96, 0.9251, 0.8042], ["O", 0.7907, 0.1968, 0.512], ["O", 0.0736, 0.2362, 0.5131], ["O", 0.5341, 0.628, 0.6516], ["B", 0.4, 0.2485, 0.6551], ["B", 0.6343, 0.756, 0.6369], ["O", 0.8889, 0.8837, 0.3763], ["B", 0.8012, 0.7735, 0.2862], ["Al", 0.7044, 0.2189, 0.565], ["O", 0.6017, 0.7011, 0.5159], ["Al", 0.5217, 0.3446, 0.5489], ["B", 0.5495, 0.2851, 0.3163], ["O", 0.3415, 0.9132, 0.3946], ["H", 0.4753, 0.3718, 0.2025], ["H", 0.22, 0.4964, 0.2422], ["H", 0.391, 0.5887, 0.2939], ["H", 0.2495, 0.9149, 0.2195], ["H", 0.8642, 0.3424, 0.9142], ["H", 0.6692, 0.7923, 0.9045], ["H", 0.07, 0.503, 0.8996], ["H", 0.1121, 0.225, 0.8869]]}, "definitions": "The barrier for holes is the channel's valence edge less the insulator's, and that for electrons is the insulator's conduction edge less the channel's. By our own rule, the glass's valence edge passes over one filled level for every 20 anions, which in oxides usually puts it 0.2 to 0.7 eV under the highest, and with nitrogen can put it further. Its conduction edge passes over up to as many empty levels that are spread over fewer than ten atoms.", "run_times": ["r²SCAN and HSE06 on the channel in our DFT code, 2 runs (3 to 12 atoms): 8 to 30 s each on 16 vCPUs (AMD EPYC, Intel Xeon).", "melt, quench and vibrations of the glass with PET-MAD, 6 runs (125 atoms): 2,218 to 2,417 s each on 4 vCPUs (AMD EPYC).", "r²SCAN relaxation of the glass in our DFT code, 6 runs (125 atoms): 104 to 280 s each on 16 vCPUs (AMD EPYC).", "levels of the glass in our DFT code, once with HSE06 and twice with dielectric-dependent PBE0, 6 runs (125 atoms): 142 to 406 s each on 16 vCPUs (AMD EPYC, Intel Xeon).", "melt and quench of the film with PET-MAD, 16 runs (152 atoms): 932 to 2,640 s each on 4 vCPUs (AMD EPYC, Intel Xeon).", "relaxation of the sheet on the film with PET-MAD and D3, 16 runs (188 atoms): 267 to 714 s each on 4 vCPUs (AMD EPYC, Intel Xeon).", "r²SCAN+rVV10 relaxation of the stack in our DFT code, 16 runs (188 atoms): 43 to 129 s each on 16 vCPUs (AMD EPYC, Intel Xeon)."]}